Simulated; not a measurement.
{"formula": "Ba2(NO3)(OH)3", "space_group": "P-62m", "property": "infrared spectrum", "method": {"name": "r²SCAN, from the harmonic vibrations at Γ and the Born charges", "program": "dft", "known_error": "In our tests of r²SCAN on 200 measured infrared and Raman lines of 41 crystals, half of the frequencies were within 1.6% and nine in ten within 7%, soft ones worst, but no intensity was compared with a measurement."}, "notes": ["By symmetry, the optical modes are 3A1′ + 3E″, seen in Raman spectra alone; 4A2″, seen in infrared spectra alone; 8E′, seen in both Raman and infrared spectra; and A1″ + 3A2′, seen in neither.", "Only a few kinds of bond are examined in naming a mode's motion, so it may also stretch others.", "The lines are at their harmonic, transverse frequencies. Stability away from Γ wasn't calculated. Intensities are areas, averaged over directions and for a mole of the formula as it's written. A relative one has the largest as 100, and is null where symmetry forbids the line. Brackets give the direction of the field that is absorbed. Only the main shares of the kinetic energy are given.", "Harmonic stretches of bonds to H lie several per cent above the real ones.", "The remaining notes are on the crystal's structure and ground state.", "The gap in r²SCAN is typically 20 to 30% too narrow, by our tests."], "caution": "Some of these results are doubtful; see the notes after them.", "values": {"infrared_active_lines": 12, "strongest_line_cm-1": 1398, "its_intensity_km_per_mol": 2181, "total_intensity_km_per_mol": 4497, "highest_polar_longitudinal_frequency_cm-1": 3773, "lines": [{"frequency_cm-1": 25, "symmetry": "E″", "relative_intensity": null, "raman_active": true, "kinetic_energy": "O 99%", "motion": "turns NO₃ groups"}, {"frequency_cm-1": 76, "symmetry": "A1″", "relative_intensity": null, "raman_active": false, "kinetic_energy": "Ba 100%"}, {"frequency_cm-1": 81, "symmetry": "A2″ (∥ c)", "relative_intensity": 3, "raman_active": false, "kinetic_energy": "O 65%, N 18%, Ba 17%", "motion": "shifts NO₃ groups"}, {"frequency_cm-1": 105, "symmetry": "E′ (⊥ c)", "relative_intensity": 6, "raman_active": true, "kinetic_energy": "Ba 53%, O 37%"}, {"frequency_cm-1": 128, "symmetry": "E′ (⊥ c)", "relative_intensity": 3, "raman_active": true, "kinetic_energy": "Ba 60%, O 31%"}, {"frequency_cm-1": 145, "symmetry": "A2′", "relative_intensity": null, "raman_active": false, "kinetic_energy": "O 100%", "motion": "turns NO₃ groups"}, {"frequency_cm-1": 189, "symmetry": "A1′", "relative_intensity": null, "raman_active": true, "kinetic_energy": "O 94%", "motion": "shifts OH groups"}, {"frequency_cm-1": 210, "symmetry": "A2″ (∥ c)", "relative_intensity": 23, "raman_active": false, "kinetic_energy": "O 85%", "motion": "shifts OH groups"}, {"frequency_cm-1": 212, "symmetry": "E″", "relative_intensity": null, "raman_active": true, "kinetic_energy": "O 96%", "motion": "shifts OH groups"}, {"frequency_cm-1": 219, "symmetry": "E′ (⊥ c)", "relative_intensity": 27, "raman_active": true, "kinetic_energy": "O 88%", "motion": "shifts OH groups"}, {"frequency_cm-1": 238, "symmetry": "E′ (⊥ c)", "relative_intensity": 6, "raman_active": true, "kinetic_energy": "O 87%", "motion": "shifts OH groups"}, {"frequency_cm-1": 325, "symmetry": "A2′", "relative_intensity": null, "raman_active": false, "kinetic_energy": "O 88%", "motion": "shifts OH groups"}, {"frequency_cm-1": 553, "symmetry": "A2″ (∥ c)", "relative_intensity": 26, "raman_active": false, "kinetic_energy": "H 95%", "motion": "turns OH groups"}, {"frequency_cm-1": 555, "symmetry": "A2′", "relative_intensity": null, "raman_active": false, "kinetic_energy": "H 87%", "motion": "turns OH groups"}, {"frequency_cm-1": 561, "symmetry": "E″", "relative_intensity": null, "raman_active": true, "kinetic_energy": "H 96%", "motion": "turns OH groups"}, {"frequency_cm-1": 599, "symmetry": "E′ (⊥ c)", "relative_intensity": 8, "raman_active": true, "kinetic_energy": "H 95%", "motion": "turns OH groups"}, {"frequency_cm-1": 727, "symmetry": "E′ (⊥ c)", "relative_intensity": 0, "raman_active": true, "kinetic_energy": "O 93%", "motion": "bends NO₃ groups"}, {"frequency_cm-1": 814, "symmetry": "A2″ (∥ c)", "relative_intensity": 0, "raman_active": false, "kinetic_energy": "N 77%, O 22%", "motion": "bends NO₃ groups"}, {"frequency_cm-1": 1086, "symmetry": "A1′", "relative_intensity": null, "raman_active": true, "kinetic_energy": "O 100%", "motion": "stretches N–O symmetrically"}, {"frequency_cm-1": 1398, "symmetry": "E′ (⊥ c)", "relative_intensity": 100, "raman_active": true, "kinetic_energy": "N 71%, O 29%", "motion": "stretches N–O antisymmetrically"}, {"frequency_cm-1": 3772, "symmetry": "E′ (⊥ c)", "relative_intensity": 3, "raman_active": true, "kinetic_energy": "H 94%", "motion": "stretches O–H"}, {"frequency_cm-1": 3775, "symmetry": "A1′", "relative_intensity": null, "raman_active": true, "kinetic_energy": "H 94%", "motion": "stretches O–H"}]}, "structure": {"cell": {"a": 6.94, "c": 3.809}, "sites": [["Ba", "2c", "1/3", "2/3", 0], ["N", "1a", 0, 0, 0], ["H", "3g", 0.3092, 0, 0.5], ["O", "3f", 0.8194, 0, 0], ["O", "3g", 0.4484, 0, 0.5]], "relaxed_in": "r²SCAN", "starting_structure": "a measured one from the Crystallography Open Database"}, "ground_state": {"method": "r²SCAN", "program": "dft", "energy_above_hull_meV_per_atom": 0, "magnetic_order": "none"}, "notes_on_the_results": {"notes": ["The Born charges, as means over directions and each element's atoms, are 2.62 for Ba, 2.00 for N, 0.24 for H and −1.33 for O. A line's dipole needn't follow from the mean Born charges, since their principal values run from 0.17 to 2.91 for N and from −2.20 to −0.40 for O.", "The lowest vibration at Γ, at 25 cm⁻¹, is too near zero to tell whether the crystal would distort."]}, "run_times": {"this_property": ["r²SCAN DFPT Γ-point phonons, permittivity and Born charges with their ground state (12 atoms, 96 k-points, further k-points of its own for the field's response): 19 s on 16 vCPUs (AMD EPYC)."]}}